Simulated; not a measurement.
{"formula": "Cs5Nb2S4Br9", "space_group": "Immm", "property": "Raman spectrum", "method": {"name": "harmonic modes at Γ, from force constants by displacements in r²SCAN+rVV10, and Born charges and Raman tensors by perturbation theory in r²SCAN, with Placzek's formula for a powder's areas at 532 nm and 300 K, off resonance", "program": "The DFT code, with our own scripts for the modes, their symmetries and their areas", "known_error": "In our tests on 40 insulators, half of 110 measured Raman lines were met within 1.4%, and nine in ten within 7%; the line of largest area was the one that is measured strongest in 8 of 10 crystals (whose spectra we took from memory), and no efficiency was set against a measured one."}, "notes": ["Strongest means of largest area. Widths aren't calculated, and a narrow line may stand taller.", "Only a few kinds of bond are examined in naming a mode's motion, so it may also stretch others.", "The remaining notes are on the crystal's structure and ground state.", "The gap in r²SCAN+rVV10 is typically 20 to 30% too narrow, by our tests."], "caution": "Some of these results are doubtful; see the notes after them.", "structure": {"cell": {"a": 7.421, "b": 10.999, "c": 16.465}, "sites": [["Cs", "2a", 0, 0, 0], ["Cs", "8l", 0, 0.2754, 0.3409], ["Nb", "4j", 0.5, 0, 0.4122], ["S", "8n", 0.2389, 0.4085, 0], ["Br", "2b", 0, 0.5, 0.5], ["Br", "8l", 0, 0.2525, 0.1282], ["Br", "8m", 0.2547, 0, 0.2914]], "relaxed_in": "r²SCAN+rVV10", "starting_structure": "a calculated one from the Materials Project"}, "values": {"lines_allowed_by_symmetry": 27, "strongest_line_cm-1": 322, "strongest_line_percent_of_area": 13, "strongest_line_efficiency_1e-9_per_cm_per_sr": 120, "total_efficiency_1e-9_per_cm_per_sr": 920, "lines": [{"frequency_cm-1": 39, "symmetry": "B2g", "area_percent_of_strongest": null, "kinetic_energy_and_motion": "Br 67%, Cs 23%"}, {"frequency_cm-1": 41, "symmetry": "B1g", "area_percent_of_strongest": null, "kinetic_energy_and_motion": "Br 56%, Cs 32%"}, {"frequency_cm-1": 48, "symmetry": "B3g", "area_percent_of_strongest": null, "kinetic_energy_and_motion": "Cs 91%"}, {"frequency_cm-1": 51, "symmetry": "Ag", "area_percent_of_strongest": 14, "kinetic_energy_and_motion": "Cs 93%"}, {"frequency_cm-1": 54, "symmetry": "B1g", "area_percent_of_strongest": 13, "kinetic_energy_and_motion": "Cs 62%, Br 32%"}, {"frequency_cm-1": 57, "symmetry": "B2g", "area_percent_of_strongest": 9, "kinetic_energy_and_motion": "Cs 67%, Br 31%"}, {"frequency_cm-1": 60, "symmetry": "B3g", "area_percent_of_strongest": 1, "kinetic_energy_and_motion": "Cs 88%"}, {"frequency_cm-1": 67, "symmetry": "Ag", "area_percent_of_strongest": 18, "kinetic_energy_and_motion": "Cs 87%"}, {"frequency_cm-1": 68, "symmetry": "B3g", "area_percent_of_strongest": 11, "kinetic_energy_and_motion": "Br 76%"}, {"frequency_cm-1": 84, "symmetry": "B2g", "area_percent_of_strongest": 5, "kinetic_energy_and_motion": "Br 87%"}, {"frequency_cm-1": 97, "symmetry": "Ag", "area_percent_of_strongest": 87, "kinetic_energy_and_motion": "Br 92%"}, {"frequency_cm-1": 104, "symmetry": "Ag", "area_percent_of_strongest": 48, "kinetic_energy_and_motion": "Br 87%"}, {"frequency_cm-1": 105, "symmetry": "B3g", "area_percent_of_strongest": 3, "kinetic_energy_and_motion": "Br 60%, Nb 18%"}, {"frequency_cm-1": 108, "symmetry": "B1g", "area_percent_of_strongest": 22, "kinetic_energy_and_motion": "Br 83%"}, {"frequency_cm-1": 124, "symmetry": "Ag", "area_percent_of_strongest": 71, "kinetic_energy_and_motion": "Br 97%"}, {"frequency_cm-1": 128, "symmetry": "B2g", "area_percent_of_strongest": 2, "kinetic_energy_and_motion": "Br 94%"}, {"frequency_cm-1": 129, "symmetry": "B3g", "area_percent_of_strongest": 48, "kinetic_energy_and_motion": "Br 91%"}, {"frequency_cm-1": 132, "symmetry": "B3g", "area_percent_of_strongest": 37, "kinetic_energy_and_motion": "Br 54%, S 24%, Nb 22%"}, {"frequency_cm-1": 144, "symmetry": "B1g", "area_percent_of_strongest": 6, "kinetic_energy_and_motion": "S 71%, Br 28%"}, {"frequency_cm-1": 150, "symmetry": "Ag", "area_percent_of_strongest": 68, "kinetic_energy_and_motion": "Br 92%"}, {"frequency_cm-1": 165, "symmetry": "B2g", "area_percent_of_strongest": "<1", "kinetic_energy_and_motion": "S 53%, Nb 26%, Br 21%"}, {"frequency_cm-1": 251, "symmetry": "Ag", "area_percent_of_strongest": 61, "kinetic_energy_and_motion": "S 50%, Nb 39%"}, {"frequency_cm-1": 290, "symmetry": "B1g", "area_percent_of_strongest": 18, "kinetic_energy_and_motion": "S 100%; turns S₂ groups"}, {"frequency_cm-1": 301, "symmetry": "B3g", "area_percent_of_strongest": 7, "kinetic_energy_and_motion": "S 55%, Nb 44%; turns S₂ groups"}, {"frequency_cm-1": 309, "symmetry": "B2g", "area_percent_of_strongest": 34, "kinetic_energy_and_motion": "Nb 62%, S 37%; stretches Nb–S"}, {"frequency_cm-1": 322, "symmetry": "Ag", "area_percent_of_strongest": 100, "kinetic_energy_and_motion": "Nb 53%, S 47%; stretches Nb–S"}, {"frequency_cm-1": 589, "symmetry": "Ag", "area_percent_of_strongest": 75, "kinetic_energy_and_motion": "S 99%; stretches S–S"}], "optical_modes_by_where_symmetry_allows_them": {"Raman": "9Ag + 5B1g + 6B2g + 7B3g", "infrared": "9B1u + 9B2u + 8B3u", "neither Raman nor infrared": "4Au"}, "mean_electronic_permittivity": 3.44}, "ground_state": {"method": "r²SCAN+rVV10", "program": "dft", "energy_above_hull_meV_per_atom": 0, "magnetic_order": "none"}, "notes_on_the_results": {"notes": ["Its lines under 50 cm⁻¹ aren't counted among the strongest, in the shares or in the efficiencies. They lie close to the laser's own line, and their areas go nearly as the inverse square of an unsure frequency. As calculated, and in percent of the strongest line above 50 cm⁻¹, those areas are 51 at 39, under 1 at 41 and 6 at 48 cm⁻¹.", "The line at 97 cm⁻¹ is 87% as strong as the strongest, so a small error could make them change places.", "In the vibration at 322 cm⁻¹, with the largest move of an atom taken as 0.1 Å, the first-order changes of length include +0.03 Å for S–S (2.01 Å long), −0.11 Å for Nb–S (2.50 Å long), +0.02 to +0.07 Å for Nb–Br (2.70 to 2.80 Å long, and changing most at 2.70) and +0.04 Å for Cs–S (3.83 Å long).", "For the three strongest lines above 50 cm⁻¹, the sites with at least 15% of the kinetic energy are: Nb (53%) and S (47%) in the Ag line at 322 cm⁻¹; Br3 (91%) in the Ag line at 97 cm⁻¹; S (99%) in the Ag line at 589 cm⁻¹. An element's sites are numbered in the structure's order.", "With a least direct gap of only 1.98 eV in r²SCAN+rVV10, the Raman strengths are rough, and in our test a gap of 1.2 eV gave ZnO the wrong strongest line. They grow fast as a gap narrows, so any error in the gap shows in them, and a laser of 2.33 eV that is near the real gap, or above it, gives other strengths, by resonance.", "A separate calculation of its harmonic spectrum, by frozen waves, found no imaginary mode at its own wavevectors."]}, "run_times": {"this_property": ["r²SCAN+rVV10 finite-difference Γ-point phonons with their ground state (20 atoms, 24 k-points): 1.9 min on 16 vCPUs (AMD EPYC).", "r²SCAN DFPT permittivity and Born charges with their ground state (20 atoms, 24 k-points, further k-points of its own for the field's response): 22 s on 16 vCPUs (AMD EPYC).", "r²SCAN DFPT Raman tensors and χ⁽²⁾ with their ground state (20 atoms, 3×3×3 k-mesh, further k-points of its own for the field's response): 2.1 min on 16 vCPUs (Intel Xeon).", "Together these used 69 vCPU-minutes."]}}